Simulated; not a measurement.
{"material": "amorphous Lu₀.₈Si₀.₂O₁.₆ on GaAs", "family": "amorphous insulators on silicon, germanium and other cubic channels", "design": {"channel": "GaAs", "host": "Lu", "guest": "Si", "share": 0.2, "nitrogen": 0}, "what": "one periodic stack of amorphous Lu₀.₈Si₀.₂O₁.₆ and GaAs(001), with two interfaces", "formula": "Ga48Lu40As40O92Si10", "method": "A stack is periodic, with two abrupt interfaces on GaAs(001), and has no native oxide, interlayer, hydrogen or fixed charge. Both of the channel's faces end in Ga. The insulator has just enough extra anions to take the electrons of the faces' cut bonds. The insulator was melted and quenched between the faces by the learned potential PET-MAD, with every mass set to 25 u, under restraints that keep the channel whole, its back bonds free of anions, the anions apart and the film unpolarised. Then r²SCAN relaxed it for up to about eight steps at one k-point, with the channel's inner planes held, and lined up the two sides by the potentials at their atoms. The insulator's edges are medians over 6 cells of the glass alone, which PET-MAD quenched and r²SCAN relaxed. They are from PBE0 with 1/ε∞ of exact exchange, in one snapshot of PET-MAD's zero-point and 300 K vibrations. The channel's edges are HSE06's at r²SCAN's lattice, with the valence edge raised as spin–orbit coupling raises r²SCAN's. The code is our DFT code, but for the channel's lattice and spin–orbit shift and the glass's ε∞, which are VASP's.", "check_against_measurements": {"summary": "This method failed its check, against internal photoemission from one group on 12 channels and photoemission from seven groups on silicon. Between channels, a change in the insulator's conduction edge over the channel's valence edge was 0.68 eV off (root mean square), where 0.5 was allowed and predicting no change gives 0.70. A change of insulator was 0.69 eV off for electrons, against 0.64, and 0.87 for holes, against 0.92. Without silica, both were about twice as far off as predicting no change. Against internal photoemission, the conduction edges of insulators other than silica lay 0.5 eV too low on silicon, on average, and 0.5 eV too high on germanium. Barriers for holes were 0.7 eV too high on average, and Al₂O₃'s and HfO₂'s on silicon 0.9 to 2.3 eV too high. Nine of the alloy channels weren't compared, SiGe among them. The channel's gap, which the barrier for electrons subtracts, is unchecked, as are the density, the permittivity and the bonds.", "properties": {}}, "caveats": ["The potential feels no long-range field, and it sets where the ions near the interface end up, and so the interface's dipole. Melting eight pairs again in r²SCAN moved their mean barriers by up to 0.7 eV, and the standard errors leave that out.", "A stack has a gap if r²SCAN gives it over 0.3 eV at its one k-point. The others are averaged in, and the mean is unsound if they are the majority.", "By our own rule, a cell is partly crystallised if its cations' strongest Bragg peak is over half a perfect crystal's. Glassy ones have 0.15 to 0.4 of it, and some lie between.", "The hybrid's gaps of these glasses can miss those of real films by about 2 eV either way. Silica's is 9.9 eV against a measured 8.9 (Afanas'ev and Stesmans, 2000)."], "this_stack": {"electron_barrier_ev": 2.036, "hole_barrier_ev": 2.825, "r2scan_gap_at_one_k_point_ev": 1.527}, "mean_of_all_stacks": {"electron_barrier_ev": 2.01, "hole_barrier_ev": 2.85, "percent_with_a_gap": 100.0}, "partly_crystallised": false, "strongest_bragg_peak_of_the_cations": 0.253, "mean_atom_of_the_channel_faces": {"bonds_to_insulator_anions": 2.0, "bonds_to_insulator_cations": 0.0, "bonds_along_the_face": 0.0, "share_with_under_four_bonds": 0.125}, "largest_force_left_ev_angstrom": 0.061, "quench_ps": 14.1, "structure_from_learned_potential": {"lattice_angstrom": [[11.336, 0.0, 0.0], [0.0, 11.336, 0.0], [0.0, 0.0, 31.196]], "sites_fractional": [["Ga", 0.9635, 0.9423, 0.4496], ["Ga", 0.2734, 0.3349, 0.4662], ["Ga", 0.9987, 0.5138, 0.4498], ["Ga", 0.3162, 0.7597, 0.4735], ["Ga", 0.4785, 0.9956, 0.4505], ["Ga", 0.8151, 0.2933, 0.4606], ["Ga", 0.5215, 0.5112, 0.4485], ["Ga", 0.7329, 0.7357, 0.4479], ["As", 0.1353, 0.3909, 0.4094], ["As", 0.3577, 0.1416, 0.4145], ["As", 0.1341, 0.8548, 0.4129], ["As", 0.3802, 0.6337, 0.4113], ["As", 0.644, 0.3664, 0.4126], ["As", 0.8804, 0.1232, 0.415], ["As", 0.6188, 0.8801, 0.408], ["As", 0.8681, 0.6231, 0.4036], ["Ga", 0.0061, 0.2481, 0.3659], ["Ga", 0.2446, 0.9996, 0.3672], ["Ga", 0.0047, 0.751, 0.3633], ["Ga", 0.255, 0.5083, 0.3626], ["Ga", 0.4968, 0.2439, 0.3661], ["Ga", 0.7503, 0.0054, 0.3647], ["Ga", 0.5013, 0.7542, 0.3624], ["Ga", 0.7487, 0.4948, 0.3614], ["As", 0.125, 0.125, 0.318], ["As", 0.375, 0.375, 0.318], ["As", 0.125, 0.625, 0.318], ["As", 0.375, 0.875, 0.318], ["As", 0.625, 0.125, 0.318], ["As", 0.875, 0.375, 0.318], ["As", 0.625, 0.625, 0.318], ["As", 0.875, 0.875, 0.318], ["Ga", 0.0, 0.0, 0.2726], ["Ga", 0.25, 0.25, 0.2726], ["Ga", 0.0, 0.5, 0.2726], ["Ga", 0.25, 0.75, 0.2726], ["Ga", 0.5, 0.0, 0.2726], ["Ga", 0.75, 0.25, 0.2726], ["Ga", 0.5, 0.5, 0.2726], ["Ga", 0.75, 0.75, 0.2726], ["As", 0.125, 0.375, 0.2271], ["As", 0.375, 0.125, 0.2271], ["As", 0.125, 0.875, 0.2271], ["As", 0.375, 0.625, 0.2271], ["As", 0.625, 0.375, 0.2271], ["As", 0.875, 0.125, 0.2271], ["As", 0.625, 0.875, 0.2271], ["As", 0.875, 0.625, 0.2271], ["Ga", 0.0, 0.25, 0.1817], ["Ga", 0.25, 0.0, 0.1817], ["Ga", 0.0, 0.75, 0.1817], ["Ga", 0.25, 0.5, 0.1817], ["Ga", 0.5, 0.25, 0.1817], ["Ga", 0.75, 0.0, 0.1817], ["Ga", 0.5, 0.75, 0.1817], ["Ga", 0.75, 0.5, 0.1817], ["As", 0.125, 0.125, 0.1363], ["As", 0.375, 0.375, 0.1363], ["As", 0.125, 0.625, 0.1363], ["As", 0.375, 0.875, 0.1363], ["As", 0.625, 0.125, 0.1363], ["As", 0.875, 0.375, 0.1363], ["As", 0.625, 0.625, 0.1363], ["As", 0.875, 0.875, 0.1363], ["Ga", 0.9964, 0.9998, 0.0896], ["Ga", 0.2468, 0.2523, 0.0896], ["Ga", 0.001, 0.4986, 0.0893], ["Ga", 0.2435, 0.7518, 0.094], ["Ga", 0.5007, 0.9999, 0.0901], ["Ga", 0.7461, 0.2531, 0.0908], ["Ga", 0.4957, 0.5017, 0.0901], ["Ga", 0.751, 0.7512, 0.0888], ["As", 0.1268, 0.3774, 0.0414], ["As", 0.3637, 0.1164, 0.0441], ["As", 0.1123, 0.856, 0.0458], ["As", 0.3609, 0.629, 0.0488], ["As", 0.6169, 0.3736, 0.0428], ["As", 0.8721, 0.1319, 0.0445], ["As", 0.631, 0.8837, 0.0425], ["As", 0.8726, 0.6186, 0.0422], ["Ga", 0.9875, 0.2628, 0.9972], ["Ga", 0.2543, 0.9592, 0.0037], ["Ga", 0.0126, 0.7138, 0.9928], ["Ga", 0.2304, 0.5289, 0.9971], ["Ga", 0.5035, 0.2284, 0.001], ["Ga", 0.7289, 0.0406, 0.9963], ["Ga", 0.484, 0.7608, 0.0083], ["Ga", 0.7635, 0.4763, 0.9982], ["O", 0.6942, 0.268, 0.8898], ["O", 0.13, 0.4257, 0.8285], ["Si", 0.2251, 0.7831, 0.8631], ["O", 0.6984, 0.2625, 0.5957], ["O", 0.1833, 0.3319, 0.5158], ["O", 0.9456, 0.1004, 0.8069], ["Lu", 0.0445, 0.9458, 0.824], ["Lu", 0.9318, 0.4685, 0.811], ["Lu", 0.8622, 0.6797, 0.7413], ["O", 0.9697, 0.5359, 0.8857], ["O", 0.1743, 0.9812, 0.9539], ["O", 0.9161, 0.5797, 0.6698], ["O", 0.9843, 0.7993, 0.7006], ["Lu", 0.0388, 0.4671, 0.5457], ["O", 0.0888, 0.8107, 0.8774], ["O", 0.1173, 0.6102, 0.9659], ["O", 0.768, 0.8193, 0.6439], ["Lu", 0.7131, 0.8957, 0.8991], ["O", 0.9862, 0.3195, 0.77], ["Lu", 0.5476, 0.1484, 0.9035], ["O", 0.9262, 0.301, 0.8611], ["O", 0.5499, 0.0723, 0.4953], ["Lu", 0.5137, 0.7248, 0.7602], ["O", 0.5076, 0.0003, 0.6772], ["O", 0.3836, 0.873, 0.9781], ["Lu", 0.4408, 0.9961, 0.5517], ["O", 0.8459, 0.6614, 0.8151], ["O", 0.8187, 0.4844, 0.7491], ["Si", 0.7203, 0.6278, 0.8357], ["O", 0.1237, 0.3236, 0.6823], ["Si", 0.646, 0.1574, 0.6266], ["O", 0.3631, 0.4412, 0.7831], ["O", 0.4814, 0.4447, 0.8912], ["O", 0.4877, 0.2088, 0.8389], ["O", 0.4248, 0.1269, 0.7536], ["O", 0.7075, 0.0483, 0.7426], ["Lu", 0.1781, 0.7364, 0.7109], ["O", 0.6941, 0.7581, 0.7374], ["Lu", 0.8562, 0.1676, 0.7525], ["O", 0.2702, 0.3171, 0.8892], ["Si", 0.99, 0.9139, 0.7326], ["O", 0.7271, 0.2193, 0.8034], ["Lu", 0.251, 0.228, 0.5663], ["O", 0.8889, 0.1461, 0.572], ["Lu", 0.2441, 0.675, 0.5859], ["O", 0.4898, 0.9043, 0.7803], ["Si", 0.1802, 0.2227, 0.6532], ["O", 0.7502, 0.0661, 0.6434], ["O", 0.7438, 0.2646, 0.5155], ["Si", 0.4078, 0.8912, 0.9254], ["Lu", 0.4212, 0.1742, 0.6871], ["O", 0.3839, 0.9021, 0.4865], ["O", 0.8561, 0.8208, 0.4726], ["O", 0.1675, 0.5026, 0.5945], ["O", 0.5905, 0.6386, 0.8165], ["O", 0.8598, 0.2757, 0.6923], ["Lu", 0.0732, 0.235, 0.8233], ["O", 0.801, 0.0091, 0.9442], ["O", 0.5905, 0.2298, 0.6664], ["Lu", 0.2145, 0.5623, 0.7849], ["Lu", 0.0322, 0.011, 0.5618], ["O", 0.6526, 0.0323, 0.8604], ["Lu", 0.5735, 0.6066, 0.9153], ["O", 0.5187, 0.7812, 0.6828], ["O", 0.9237, 0.3966, 0.482], ["O", 0.0356, 0.9502, 0.5007], ["Lu", 0.819, 0.1417, 0.8568], ["O", 0.0839, 0.0773, 0.8764], ["O", 0.0573, 0.5982, 0.4964], ["Lu", 0.9976, 0.4442, 0.7124], ["Lu", 0.547, 0.2488, 0.5077], ["O", 0.1637, 0.7505, 0.6444], ["Lu", 0.3508, 0.248, 0.7966], ["Lu", 0.721, 0.9211, 0.5901], ["Lu", 0.2049, 0.9389, 0.6316], ["O", 0.7177, 0.5193, 0.9435], ["O", 0.8883, 0.9223, 0.8711], ["O", 0.8874, 0.8772, 0.568], ["Lu", 0.5491, 0.6147, 0.6511], ["O", 0.0191, 0.9691, 0.6313], ["O", 0.3002, 0.2805, 0.631], ["Lu", 0.2643, 0.4641, 0.6558], ["O", 0.3795, 0.5907, 0.6271], ["Lu", 0.9276, 0.1311, 0.6496], ["Lu", 0.681, 0.9094, 0.6971], ["Lu", 0.8305, 0.3999, 0.9084], ["Lu", 0.8072, 0.5349, 0.6134], ["Lu", 0.7047, 0.376, 0.7092], ["O", 0.6195, 0.632, 0.4783], ["O", 0.5229, 0.6436, 0.9734], ["O", 0.3881, 0.8785, 0.6161], ["O", 0.7403, 0.4879, 0.8495], ["Si", 0.811, 0.2631, 0.5628], ["O", 0.2169, 0.1272, 0.8001], ["O", 0.2341, 0.1044, 0.6748], ["O", 0.8753, 0.3665, 0.9747], ["O", 0.5759, 0.0672, 0.5955], ["O", 0.9395, 0.7922, 0.9481], ["O", 0.1263, 0.9162, 0.7492], ["Si", 0.4308, 0.8839, 0.6661], ["O", 0.3833, 0.3573, 0.7059], ["O", 0.8809, 0.3842, 0.5752], ["Lu", 0.9808, 0.7626, 0.524], ["O", 0.0902, 0.1959, 0.614], ["O", 0.9381, 0.6311, 0.5756], ["Si", 0.4512, 0.4372, 0.7413], ["O", 0.2986, 0.4754, 0.9447], ["O", 0.186, 0.5452, 0.71], ["O", 0.7255, 0.7058, 0.8814], ["O", 0.5805, 0.8568, 0.5517], ["O", 0.9198, 0.8678, 0.7743], ["O", 0.6415, 0.6171, 0.5898], ["O", 0.0295, 0.5862, 0.7669], ["O", 0.32, 0.8001, 0.9012], ["O", 0.4294, 0.3894, 0.4795], ["Lu", 0.9281, 0.719, 0.8851], ["O", 0.9468, 0.0377, 0.7116], ["Si", 0.3768, 0.3794, 0.9178], ["Lu", 0.3092, 0.9558, 0.7676], ["O", 0.3901, 0.0294, 0.9123], ["O", 0.1178, 0.8171, 0.5693], ["Lu", 0.6147, 0.3513, 0.8308], ["O", 0.4947, 0.5586, 0.7205], ["O", 0.2248, 0.6414, 0.8518], ["O", 0.31, 0.8854, 0.6948], ["O", 0.421, 0.1982, 0.5495], ["O", 0.5402, 0.8429, 0.9173], ["O", 0.3111, 0.7179, 0.7617], ["Lu", 0.9625, 0.7759, 0.6278], ["Lu", 0.2131, 0.1368, 0.9187], ["O", 0.2392, 0.881, 0.8263], ["O", 0.0523, 0.1831, 0.9525], ["O", 0.6038, 0.1257, 0.9721], ["Lu", 0.9931, 0.9776, 0.9302], ["O", 0.5638, 0.3621, 0.7602], ["O", 0.6774, 0.4854, 0.6603], ["Lu", 0.5842, 0.0641, 0.7914], ["Lu", 0.1542, 0.5, 0.8909], ["Lu", 0.5439, 0.6859, 0.5389], ["O", 0.351, 0.6867, 0.5265], ["O", 0.4302, 0.2707, 0.9467], ["O", 0.2352, 0.0411, 0.5714]]}, "structure_after_r2scan": {"lattice_angstrom": [[11.336, 0.0, 0.0], [0.0, 11.336, 0.0], [0.0, 0.0, 31.196]], "sites_fractional": [["Ga", 0.9616, 0.9431, 0.4483], ["Ga", 0.2776, 0.3344, 0.4663], ["Ga", 0.9996, 0.5131, 0.4484], ["Ga", 0.3171, 0.7664, 0.4738], ["Ga", 0.4806, 0.999, 0.4506], ["Ga", 0.8163, 0.2923, 0.4604], ["Ga", 0.5237, 0.5123, 0.4483], ["Ga", 0.733, 0.7368, 0.4471], ["As", 0.1375, 0.3901, 0.4093], ["As", 0.3583, 0.143, 0.4142], ["As", 0.1349, 0.8562, 0.4128], ["As", 0.3809, 0.6353, 0.4121], ["As", 0.646, 0.3681, 0.412], ["As", 0.8802, 0.1239, 0.414], ["As", 0.618, 0.8814, 0.4078], ["As", 0.869, 0.6241, 0.4032], ["Ga", 0.0069, 0.249, 0.3661], ["Ga", 0.2448, 0.0, 0.3672], ["Ga", 0.0058, 0.7517, 0.3633], ["Ga", 0.2565, 0.5093, 0.363], ["Ga", 0.4983, 0.2462, 0.3666], ["Ga", 0.7506, 0.0059, 0.3646], ["Ga", 0.5012, 0.7537, 0.3626], ["Ga", 0.7496, 0.496, 0.3612], ["As", 0.125, 0.125, 0.318], ["As", 0.375, 0.375, 0.318], ["As", 0.125, 0.625, 0.318], ["As", 0.375, 0.875, 0.318], ["As", 0.625, 0.125, 0.318], ["As", 0.875, 0.375, 0.318], ["As", 0.625, 0.625, 0.318], ["As", 0.875, 0.875, 0.318], ["Ga", 0.0, 0.0, 0.2726], ["Ga", 0.25, 0.25, 0.2726], ["Ga", 0.0, 0.5, 0.2726], ["Ga", 0.25, 0.75, 0.2726], ["Ga", 0.5, 0.0, 0.2726], ["Ga", 0.75, 0.25, 0.2726], ["Ga", 0.5, 0.5, 0.2726], ["Ga", 0.75, 0.75, 0.2726], ["As", 0.125, 0.375, 0.2271], ["As", 0.375, 0.125, 0.2271], ["As", 0.125, 0.875, 0.2271], ["As", 0.375, 0.625, 0.2271], ["As", 0.625, 0.375, 0.2271], ["As", 0.875, 0.125, 0.2271], ["As", 0.625, 0.875, 0.2271], ["As", 0.875, 0.625, 0.2271], ["Ga", 0.0, 0.25, 0.1817], ["Ga", 0.25, 0.0, 0.1817], ["Ga", 0.0, 0.75, 0.1817], ["Ga", 0.25, 0.5, 0.1817], ["Ga", 0.5, 0.25, 0.1817], ["Ga", 0.75, 0.0, 0.1817], ["Ga", 0.5, 0.75, 0.1817], ["Ga", 0.75, 0.5, 0.1817], ["As", 0.125, 0.125, 0.1363], ["As", 0.375, 0.375, 0.1363], ["As", 0.125, 0.625, 0.1363], ["As", 0.375, 0.875, 0.1363], ["As", 0.625, 0.125, 0.1363], ["As", 0.875, 0.375, 0.1363], ["As", 0.625, 0.625, 0.1363], ["As", 0.875, 0.875, 0.1363], ["Ga", 0.9975, 0.0003, 0.0899], ["Ga", 0.248, 0.2514, 0.0895], ["Ga", 0.0014, 0.499, 0.0895], ["Ga", 0.2445, 0.7509, 0.0937], ["Ga", 0.5011, 0.9995, 0.0898], ["Ga", 0.7476, 0.2529, 0.0907], ["Ga", 0.4971, 0.5014, 0.0902], ["Ga", 0.7512, 0.751, 0.089], ["As", 0.1294, 0.3789, 0.0419], ["As", 0.3655, 0.1171, 0.0434], ["As", 0.1157, 0.8601, 0.0459], ["As", 0.3622, 0.6271, 0.0487], ["As", 0.622, 0.3764, 0.043], ["As", 0.8757, 0.1324, 0.0445], ["As", 0.6319, 0.8826, 0.0423], ["As", 0.8749, 0.6208, 0.0429], ["Ga", 0.9924, 0.2642, 0.9975], ["Ga", 0.2589, 0.9597, 0.0026], ["Ga", 0.0178, 0.7178, 0.9949], ["Ga", 0.2321, 0.5291, 0.9964], ["Ga", 0.5094, 0.2301, 0.0028], ["Ga", 0.7316, 0.0395, 0.9972], ["Ga", 0.4853, 0.7585, 0.008], ["Ga", 0.7696, 0.4784, 0.9981], ["O", 0.7056, 0.2748, 0.8908], ["O", 0.1642, 0.4112, 0.8251], ["Si", 0.2329, 0.7842, 0.8614], ["O", 0.7135, 0.2685, 0.5973], ["O", 0.1867, 0.3372, 0.5158], ["O", 0.9479, 0.0998, 0.8054], ["Lu", 0.0477, 0.9454, 0.8252], ["Lu", 0.9324, 0.4729, 0.8087], ["Lu", 0.8662, 0.6894, 0.7423], ["O", 0.9848, 0.5361, 0.8827], ["O", 0.1795, 0.9805, 0.9526], ["O", 0.9271, 0.5851, 0.6664], ["O", 0.993, 0.802, 0.7012], ["Lu", 0.0486, 0.4737, 0.5451], ["O", 0.0971, 0.8082, 0.877], ["O", 0.1202, 0.615, 0.9679], ["O", 0.7733, 0.8232, 0.6448], ["Lu", 0.7192, 0.9003, 0.8986], ["O", 0.9877, 0.3243, 0.769], ["Lu", 0.5581, 0.1556, 0.905], ["O", 0.9358, 0.3065, 0.8605], ["O", 0.5556, 0.0755, 0.4944], ["Lu", 0.5194, 0.7408, 0.7618], ["O", 0.5148, 0.019, 0.6787], ["O", 0.3876, 0.8729, 0.9773], ["Lu", 0.4438, 0.0012, 0.5524], ["O", 0.8521, 0.6675, 0.8144], ["O", 0.8274, 0.494, 0.7475], ["Si", 0.7274, 0.6367, 0.8364], ["O", 0.1406, 0.34, 0.6852], ["Si", 0.6525, 0.1638, 0.6266], ["O", 0.3796, 0.4474, 0.7814], ["O", 0.486, 0.4545, 0.8914], ["O", 0.4989, 0.2216, 0.8419], ["O", 0.4238, 0.1554, 0.759], ["O", 0.7051, 0.0639, 0.7429], ["Lu", 0.1912, 0.751, 0.7104], ["O", 0.7017, 0.7735, 0.739], ["Lu", 0.8596, 0.1731, 0.7515], ["O", 0.2925, 0.3095, 0.8871], ["Si", 0.9957, 0.918, 0.7327], ["O", 0.7363, 0.2285, 0.8041], ["Lu", 0.2538, 0.2355, 0.5675], ["O", 0.8988, 0.1475, 0.5716], ["Lu", 0.251, 0.6868, 0.5859], ["O", 0.4894, 0.9223, 0.7806], ["Si", 0.1898, 0.2366, 0.6558], ["O", 0.7541, 0.0693, 0.6434], ["O", 0.749, 0.2637, 0.516], ["Si", 0.4154, 0.8922, 0.9251], ["Lu", 0.4306, 0.1918, 0.6918], ["O", 0.3848, 0.9085, 0.4868], ["O", 0.855, 0.8234, 0.4715], ["O", 0.1794, 0.5126, 0.5932], ["O", 0.5976, 0.6513, 0.8178], ["O", 0.871, 0.2803, 0.6908], ["Lu", 0.0731, 0.236, 0.8206], ["O", 0.8045, 0.0111, 0.945], ["O", 0.5991, 0.2388, 0.6661], ["Lu", 0.2272, 0.5656, 0.7814], ["Lu", 0.0396, 0.0069, 0.5605], ["O", 0.6586, 0.0396, 0.8612], ["Lu", 0.5811, 0.6138, 0.9155], ["O", 0.5274, 0.7989, 0.6834], ["O", 0.9242, 0.397, 0.4801], ["O", 0.0347, 0.9531, 0.4988], ["Lu", 0.8258, 0.1471, 0.8568], ["O", 0.0802, 0.0792, 0.877], ["O", 0.0595, 0.5996, 0.494], ["Lu", 0.0072, 0.4568, 0.7109], ["Lu", 0.5512, 0.2505, 0.5079], ["O", 0.1742, 0.7676, 0.6438], ["Lu", 0.3441, 0.2722, 0.8101], ["Lu", 0.7261, 0.9234, 0.5904], ["Lu", 0.2122, 0.9587, 0.635], ["O", 0.7279, 0.527, 0.9435], ["O", 0.8955, 0.9193, 0.8721], ["O", 0.8906, 0.8774, 0.5679], ["Lu", 0.5627, 0.6314, 0.6519], ["O", 0.0256, 0.9721, 0.6311], ["O", 0.3085, 0.2906, 0.6316], ["Lu", 0.2799, 0.4773, 0.6552], ["O", 0.3929, 0.6075, 0.6265], ["Lu", 0.9329, 0.1336, 0.6484], ["Lu", 0.6895, 0.923, 0.6977], ["Lu", 0.8407, 0.4053, 0.9083], ["Lu", 0.8144, 0.5361, 0.6113], ["Lu", 0.7161, 0.3825, 0.7067], ["O", 0.621, 0.6338, 0.4779], ["O", 0.5209, 0.6394, 0.9733], ["O", 0.3954, 0.8988, 0.6175], ["O", 0.7485, 0.4957, 0.8493], ["Si", 0.821, 0.2645, 0.5624], ["O", 0.2249, 0.1322, 0.8056], ["O", 0.244, 0.1195, 0.6785], ["O", 0.8814, 0.3693, 0.9747], ["O", 0.5841, 0.0785, 0.5933], ["O", 0.9461, 0.7957, 0.9499], ["O", 0.1321, 0.9302, 0.748], ["Si", 0.4392, 0.9021, 0.6675], ["O", 0.4079, 0.3822, 0.7009], ["O", 0.892, 0.3861, 0.5728], ["Lu", 0.9814, 0.7623, 0.5225], ["O", 0.0974, 0.2058, 0.6179], ["O", 0.9442, 0.6325, 0.574], ["Si", 0.4702, 0.4504, 0.7405], ["O", 0.2947, 0.4703, 0.9431], ["O", 0.1954, 0.56, 0.7083], ["O", 0.7358, 0.7105, 0.8825], ["O", 0.5821, 0.8608, 0.5525], ["O", 0.929, 0.8682, 0.7747], ["O", 0.6507, 0.6234, 0.5889], ["O", 0.0389, 0.5848, 0.768], ["O", 0.3298, 0.8025, 0.8988], ["O", 0.4334, 0.3907, 0.4792], ["Lu", 0.9376, 0.7185, 0.8879], ["O", 0.9421, 0.0366, 0.7111], ["Si", 0.3871, 0.382, 0.9184], ["Lu", 0.3107, 0.9809, 0.7692], ["O", 0.4, 0.0314, 0.9126], ["O", 0.1196, 0.8169, 0.5656], ["Lu", 0.6245, 0.3599, 0.83], ["O", 0.5118, 0.5766, 0.7224], ["O", 0.2345, 0.6428, 0.8493], ["O", 0.3191, 0.9014, 0.6965], ["O", 0.4204, 0.2005, 0.5479], ["O", 0.5477, 0.8408, 0.9181], ["O", 0.3207, 0.7206, 0.7611], ["Lu", 0.9699, 0.7774, 0.6279], ["Lu", 0.2165, 0.1351, 0.9169], ["O", 0.242, 0.8838, 0.8249], ["O", 0.0601, 0.1849, 0.9532], ["O", 0.609, 0.1273, 0.9738], ["Lu", 0.9953, 0.9808, 0.9316], ["O", 0.5838, 0.3763, 0.7591], ["O", 0.6867, 0.4968, 0.6598], ["Lu", 0.5831, 0.0809, 0.7923], ["Lu", 0.1672, 0.4964, 0.886], ["Lu", 0.5475, 0.6895, 0.539], ["O", 0.3554, 0.6928, 0.5258], ["O", 0.4453, 0.2797, 0.9483], ["O", 0.2369, 0.0479, 0.5722]]}, "definitions": "The barrier for holes is the channel's valence edge less the insulator's, and that for electrons is the insulator's conduction edge less the channel's. By our own rule, the glass's valence edge passes over one filled level for every 20 anions, which in oxides usually puts it 0.2 to 0.7 eV under the highest, and with nitrogen can put it further. Its conduction edge passes over up to as many empty levels that are spread over fewer than ten atoms.", "run_times": ["r²SCAN and HSE06 on the channel's crystal in our DFT code (8 atoms): 46 s on 16 vCPUs (Intel Xeon).", "melt, quench and vibrations of the glass with PET-MAD, 6 runs (104 atoms): 1,004 to 2,505 s each on 4 vCPUs (AMD EPYC, Intel Xeon).", "r²SCAN relaxation of the glass in our DFT code, 6 runs (104 atoms): 158 to 762 s each on 16 vCPUs (AMD EPYC, Intel Xeon).", "levels of the glass in our DFT code, once with HSE06 and twice with dielectric-dependent PBE0, 6 runs (104 atoms): 435 to 1,070 s each on 16 vCPUs (AMD EPYC, Intel Xeon).", "melt and quench of the insulator on the channel with PET-MAD, 10 runs (230 atoms): 577 to 2,145 s each on 16 vCPUs (AMD EPYC, Intel Xeon).", "r²SCAN relaxation of the stack in our DFT code, 10 runs (230 atoms): 329 to 894 s each on 16 vCPUs (AMD EPYC, Intel Xeon)."]}